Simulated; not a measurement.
{"formula": "Bi2WO4(TeO3)2", "space_group": "C2/c", "property": "point defect", "of": {"defect": "Bi vacancy"}, "method": {"name": "r²SCAN+rVV10 supercell at one k-point, searched from several starting structures in PBEsol, corrected for its size, and set against HSE06's band edges", "program": "VASP 6.6.1, with our DFT code for the band edges and the permittivity, and pydefect 0.10.1 for the correction"}, "notes": ["Charges from +3 to −3 were calculated, in a supercell of 90 atoms whose images lie 10.4 Å apart. There, at one mean-value k-point, away from Γ, VASP relaxed 68 defect structures with PBEsol, and then, with r²SCAN+rVV10, the best at each charge that the defect held. A relaxation stops, often at its first step in the second functional, once it is predicted to gain under 4 meV more in the first or 8 meV in the second, and that gain is counted. One that runs out of steps may have up to 50 meV left. The size correction (after Kumagai and Oba) uses a static permittivity of 17 to 32 by axis.", "At a charge of −1 or above, the vacancy's holes can bond the anions around it in many ways. So further starting structures brought those anions together, or moved one towards the empty site. The most promising new structures, if any, were also relaxed in r²SCAN+rVV10, and count where it finds them clearly lower. A still lower one isn't ruled out.", "The remaining notes are on the crystal's structure and ground state.", "Without spin–orbit coupling, a wide gap in r²SCAN+rVV10 of an oxide of Bi is typically within about 10% of the measured edge of absorption.", "With spin–orbit coupling a gap in r²SCAN+rVV10 is usually too narrow, so it needn't be nearer the real one than the gap without."], "caution": "Some of these results are doubtful; see the notes after them.", "values": {"host_band_gap_eV": 3.9, "stable_charges": [2, 1, -1, -3], "further_charges_may_be_stable": true, "transition_levels": [{"charges": "+2/+1", "above_valence_band_eV": 0.41, "below_conduction_band_eV": 3.49}, {"charges": "+1/-1", "above_valence_band_eV": 1.01, "below_conduction_band_eV": 2.9}, {"charges": "-1/-3", "above_valence_band_eV": 1.02, "below_conduction_band_eV": 2.89}], "formation_energy_with_fermi_level_at_valence_band_top_eV": {"+2": 3.44, "+1": 3.85, "0": 5.0, "-1": 5.87, "-3": 7.91}, "formation_energy_with_fermi_level_in_mid_gap_eV": 2.05, "growth_for_these_energies": {"favours_the_defect": "most", "chemical_potentials_from_elements_at_0_K_eV": {"Bi": -2.27}, "in_equilibrium_with": ["O₂ gas at 1000 K and 1 bar", "solid TeO₂ from the Materials Project", "solid Bi₂W₃O₁₀(TeO₃)₂ from the Materials Project"]}, "opposite_growth": {"chemical_potentials_from_elements_at_0_K_eV": {"Bi": -1.07}, "in_equilibrium_with": ["elemental Te", "solid Bi₂WO₆ from the Materials Project", "solid Bi₂O(TeO₃)₂ from the Materials Project"], "adds_to_formation_energy_eV": 1.2}, "unpaired_electrons": {"+2": 1, "+1": 0, "-1": 0, "-3": 0}, "capture_of_a_carrier": {"charge_before": 1, "captures": "electron", "zero_phonon_line_eV": 2.76, "relaxation_energy_eV": 1.69, "mean_phonon_energy_meV": 41, "huang_rhys_factor": null, "classical_barrier_to_nonradiative_capture_eV": 0.17, "emission_peak_if_radiative_eV": 1.06, "emission_width_at_300_K_eV": 0.76}}, "structure": {"cell": {"a": 12.478, "b": 5.584, "c": 12.224, "beta": 91.19}, "sites": [["Bi", "8f", 0.0921, 0.2443, 0.0463], ["W", "4e", 0, 0.8142, 0.25], ["Te", "8f", 0.1928, 0.2682, 0.3581], ["O", "8f", 0.0021, 0.0961, 0.8998], ["O", "8f", 0.0761, 0.3942, 0.4383], ["O", "8f", 0.1101, 0.3849, 0.7409], ["O", "8f", 0.1156, 0.1096, 0.2453], ["O", "8f", 0.2186, -0.0024, 0.4499]], "relaxed_in": "r²SCAN+rVV10", "starting_structure": "a calculated one from the Materials Project"}, "ground_state": {"method": "r²SCAN+rVV10", "program": "our DFT code", "energy_above_hull_meV_per_atom": 0, "magnetic_order": "none"}, "notes_on_the_results": {"notes": ["Aligned by the mean electrostatic potential, HSE06's valence-band top lies 0.50 eV below r²SCAN+rVV10's, and its conduction-band bottom 0.35 eV above r²SCAN+rVV10's, whose gap is 3.06 eV with the supercell's settings. These values leave out spin–orbit coupling, which narrows the ground state's gap by 0.27 eV. Unless it is said below, a deep level stays put while those edges move, so its depth changes by that edge's shift.", "The level (+1/−1) takes more than one electron at once (negative U), and there the charge 0 lies 0.14 eV higher. The level (−1/−3) takes more than one electron at once (negative U), and there the charge −2 lies 0.19 eV higher with its hole self-trapped (and its self-interaction taken out).", "At a charge of −3, its 6 nearest O (at first 2.25 to 2.56 Å away) move by up to 0.2 Å outwards. At a charge of −1, its 6 nearest O (at first 2.25 to 2.56 Å away) move by up to 0.2 Å outwards and 0.2 Å inwards, and two O have formed a bond of 1.46 Å. At a charge of +1, one O atom nearby moves 1.2 Å, and then has 1 Te at 1.87 Å and 1 Bi at 2.30 Å, while 3 other O atoms move 0.6 to 1.0 Å. At a charge of +2, with one unpaired electron and 80% of the atoms' spin on two O, one O atom nearby moves 3.1 Å, into the empty site, and then has 2 O at 1.33 to 1.41 Å.", "At a charge of +1 the defect can capture an electron from the conduction-band bottom, which frees 2.76 eV. The atoms then move, by 24.0 amu^½ Å in mass-weighted distance, and give 1.69 eV to phonons, so the emission peaks at 1.06 eV. Of that relaxation, 0.12 eV is the correction for the cell's size, mostly for the ions' polarisation beyond it. The motion and its forces are only those within the cell. By the forces that set off that motion, the phonons' mean energy is 41 meV, and so the Huang–Rhys factor is 41. That makes the band 0.62 eV wide at half its height in the cold, and 0.76 eV at 300 K. The two states' parabolas cross 0.17 eV up, which is the classical barrier to capture without light. Any error in HSE06's gap passes into these energies. This capture is at the level (+1/0), 1.15 eV above the valence-band top and 2.76 eV below the conduction-band bottom. That isn't among the levels above, since the state at a charge of 0 misses being stable by 0.14 eV where it comes nearest. In that state, with one unpaired electron and 92% of the atoms' spin on two O, one O atom nearby moves 1.0 Å, and then has 1 O at 1.34 Å, while one other O atom moves 0.5 Å towards the site. Stiff modes rule the phonons' mean energy, and far softer ones the atoms' motion, so that Huang–Rhys factor can't be trusted. The electron is taken from its band's edge, though by this method it first traps itself in this crystal, by 0.42 eV, which would lower the zero-phonon line by as much. In our tests in GaN, this method's emission peaks were 0.15 to 0.9 eV too low.", "With the Fermi level at the valence-band top, Te on Bi's site and a distant vacancy of Te together cost 1.5 eV less, so there this vacancy may turn into such a pair.", "With the Fermi level at the valence-band top, the formation energy is 7.08 eV at a charge of −2. By these runs that charge is never stable.", "O₂ is taken as no richer than at 1000 K and 1 bar, and all else is at 0 K. With the Fermi level less than 1.27 eV below the conduction-band bottom its energy is below zero, so it would form until it had pushed the Fermi level back.", "The size correction reaches 1.5 eV, so the energy at a charge of −3 is less sure. The level (+2/+1) lies inside r²SCAN's own valence band, and would leave the gap if it moved with that edge to HSE06's. Only the nearest neighbours are listed, so longer bonds may be left out. In such a compound of Bi and W, HSE06's gap may be too wide as well as too narrow, and the levels' depths err with it. The edges' error also passes into the formation energies of charged states, and of those with a shallow or localised carrier.", "The remaining notes are on the crystal's structure and ground state.", "The ground state's band edges weren't searched for again with spin–orbit coupling, so its gap with that may be too wide."], "on_the_method": {"known_error": "This sort of defect wasn't checked systematically, but donors' levels deeper than 0.1 eV were 0.4 eV from measured ones on average, and anion vacancies' 0.6 eV; formation energies were 0.5 eV off for Schottky and Frenkel pairs, nearly all in halides, and a like calculation of neutral oxygen vacancies was 0.8 eV off."}}, "run_times": {"this_property": ["Our DFT code, r²SCAN single point (30 atoms, 24 k-points): 17 s on 4 vCPUs (AMD EPYC).", "Our DFT code, r²SCAN single point (30 atoms, 108 k-points): 17 s on 16 vCPUs (AMD EPYC).", "Our DFT code, r²SCAN single point with band energies, 2 runs (30 atoms, 24 k-points): 10 s (bands at 44 k-points) and 10 s (bands at 12 k-points) on 16 vCPUs (AMD EPYC).", "Our DFT code, HSE06 single point with band energies (30 atoms, 24 k-points, bands at 1 k-point): 2.9 min on 16 vCPUs (AMD EPYC).", "Our DFT code, r²SCAN single point with band energies (30 atoms, 60 k-points, bands at 4 k-points): 19 s on 16 vCPUs (Intel Xeon).", "Our DFT code, r²SCAN DFPT Γ-point phonons, permittivity and Born charges with their ground state (30 atoms, 24 k-points, further k-points of its own for the field's response): 1.8 min on 16 vCPUs (Intel Xeon).", "pydefect, finite-size charge corrections, 84 runs: 2 to 4 s each on 4 vCPUs, summing to 3.0 min.", "Its runs, timed or not, include those on the perfect crystal, and any on an element, but not those behind its hull of competing phases."]}}